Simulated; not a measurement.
{"series": "an adatom's exchange into the top layer, as the face changes (dopant: Be; its sublattice: cation sites; crystal: AlN; cover: none)", "what_changes": "the face", "about": "These values are gathered from the members' own records, and the series may have further members that aren't given here. A pair of members is compared in the methods that have both. The methods disagree on it if two put it in opposite orders, each by more than any stated margin, and it's otherwise too close to tell if one is within that margin. Signs are counted likewise. A percentage is null where the mean size is within the margin. Agreement between methods doesn't show that they're right.", "quantities": [{"quantity": "the barrier from the lowest earlier minimum on the surface to the saddle, in eV", "methods_and_checks": ["Plane-wave PAW DFT on slabs in the DFT code, with no zero-point terms. A learned potential proposed the structures, r²SCAN+rVV10 converged them, and any other method is a single point on those. This sort of step hasn't been checked against measurements. Where 17 of our saddles' energies from the gas were set against experiments, mostly for small molecules on silicon and metals, r²SCAN+rVV10 was off by 0.38 eV on average (70% of their mean size), and too low in 16. On the same structures the error was 0.30 eV (55%) in rev-vdW-DF2, 0.28 eV (51%) in RPBE. RPBE has no dispersion term, so can put a state that dispersion binds, as it does a large adsorbed molecule, far too high. The methods' agreement is therefore also counted without it."], "members": [{"member": "(10-10)", "r²SCAN+rVV10": 1.18, "HSE06-D3(BJ)": 1.12, "rev-vdW-DF2": 1.06, "RPBE": 1.04, "ωB97M-V": 1.19}, {"member": "(11-20)", "r²SCAN+rVV10": 1.22, "HSE06-D3(BJ)": 1.16, "rev-vdW-DF2": 1.1, "RPBE": 1.04, "ωB97M-V": 1.21}], "agreement": {"margin": 0.03, "all methods but RPBE": {"on_each_member's_sign": {"agree": 2, "disagree": 0}, "on_each_pair's_order": {"agree": 0, "disagree": 0, "too_close_to_tell": 1}}, "all methods": {"on_each_member's_sign": {"agree": 2, "disagree": 0}, "on_each_pair's_order": {"agree": 0, "disagree": 0, "too_close_to_tell": 1}}, "HSE06-D3(BJ) against r²SCAN+rVV10": {"on_each_member's_sign": {"agree": 2, "disagree": 0}, "on_each_pair's_order": {"agree": 1, "disagree": 0}, "mean_difference": -0.06, "mean_absolute_difference_as_percent_of_the_mean_size": 5.0, "mean_absolute_difference_in_changes_between_members_as_percent_of_their_mean_size": 0.0}, "rev-vdW-DF2 against r²SCAN+rVV10": {"on_each_member's_sign": {"agree": 2, "disagree": 0}, "on_each_pair's_order": {"agree": 1, "disagree": 0}, "mean_difference": -0.12, "mean_absolute_difference_as_percent_of_the_mean_size": 10.0, "mean_absolute_difference_in_changes_between_members_as_percent_of_their_mean_size": 0.0}, "ωB97M-V against r²SCAN+rVV10": {"on_each_member's_sign": {"agree": 2, "disagree": 0}, "on_each_pair's_order": {"agree": 0, "disagree": 0, "too_close_to_tell": 1}, "mean_difference": 0.0, "mean_absolute_difference_as_percent_of_the_mean_size": 0.8, "mean_absolute_difference_in_changes_between_members_as_percent_of_their_mean_size": 50.0}, "RPBE against r²SCAN+rVV10": {"on_each_member's_sign": {"agree": 2, "disagree": 0}, "on_each_pair's_order": {"agree": 0, "disagree": 0, "too_close_to_tell": 1}, "mean_difference": -0.16, "mean_absolute_difference_as_percent_of_the_mean_size": 13.3, "mean_absolute_difference_in_changes_between_members_as_percent_of_their_mean_size": 100.0}}}, {"quantity": "the largest rise on the whole way from the reactants to the products, any desorption included, in eV", "methods_and_checks": ["Plane-wave PAW DFT on slabs in the DFT code, with no zero-point terms. A learned potential proposed the structures, r²SCAN+rVV10 converged them, and any other method is a single point on those. This sort of step hasn't been checked against measurements. Where 17 of our saddles' energies from the gas were set against experiments, mostly for small molecules on silicon and metals, r²SCAN+rVV10 was off by 0.38 eV on average (70% of their mean size), and too low in 16. On the same structures the error was 0.30 eV (55%) in rev-vdW-DF2, 0.28 eV (51%) in RPBE. RPBE has no dispersion term, so can put a state that dispersion binds, as it does a large adsorbed molecule, far too high. The methods' agreement is therefore also counted without it."], "members": [{"member": "(10-10)", "r²SCAN+rVV10": 1.18, "HSE06-D3(BJ)": 1.12, "rev-vdW-DF2": 1.06, "RPBE": 1.04, "ωB97M-V": 1.19}, {"member": "(11-20)", "r²SCAN+rVV10": 1.22, "HSE06-D3(BJ)": 1.16, "rev-vdW-DF2": 1.1, "RPBE": 1.04, "ωB97M-V": 1.21}], "agreement": {"margin": 0.03, "all methods but RPBE": {"on_each_member's_sign": {"agree": 2, "disagree": 0}, "on_each_pair's_order": {"agree": 0, "disagree": 0, "too_close_to_tell": 1}}, "all methods": {"on_each_member's_sign": {"agree": 2, "disagree": 0}, "on_each_pair's_order": {"agree": 0, "disagree": 0, "too_close_to_tell": 1}}, "HSE06-D3(BJ) against r²SCAN+rVV10": {"on_each_member's_sign": {"agree": 2, "disagree": 0}, "on_each_pair's_order": {"agree": 1, "disagree": 0}, "mean_difference": -0.06, "mean_absolute_difference_as_percent_of_the_mean_size": 5.0, "mean_absolute_difference_in_changes_between_members_as_percent_of_their_mean_size": 0.0}, "rev-vdW-DF2 against r²SCAN+rVV10": {"on_each_member's_sign": {"agree": 2, "disagree": 0}, "on_each_pair's_order": {"agree": 1, "disagree": 0}, "mean_difference": -0.12, "mean_absolute_difference_as_percent_of_the_mean_size": 10.0, "mean_absolute_difference_in_changes_between_members_as_percent_of_their_mean_size": 0.0}, "ωB97M-V against r²SCAN+rVV10": {"on_each_member's_sign": {"agree": 2, "disagree": 0}, "on_each_pair's_order": {"agree": 0, "disagree": 0, "too_close_to_tell": 1}, "mean_difference": 0.0, "mean_absolute_difference_as_percent_of_the_mean_size": 0.8, "mean_absolute_difference_in_changes_between_members_as_percent_of_their_mean_size": 50.0}, "RPBE against r²SCAN+rVV10": {"on_each_member's_sign": {"agree": 2, "disagree": 0}, "on_each_pair's_order": {"agree": 0, "disagree": 0, "too_close_to_tell": 1}, "mean_difference": -0.16, "mean_absolute_difference_as_percent_of_the_mean_size": 13.3, "mean_absolute_difference_in_changes_between_members_as_percent_of_their_mean_size": 100.0}}}, {"quantity": "the reaction energy, in eV"}]}